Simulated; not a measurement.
{"property": "adsorption energy beyond DFT", "adsorbate": "MoO2Cl2", "adsorbate_name": "dichlorodioxomolybdenum", "adsorbate_formula": "Cl2MoO2", "surface": "bare monoclinic HfO₂(001)", "series": ["Adsorption of compounds of Mo on bare monoclinic HfO₂(001), changing the ligands", "Adsorption of MoO2Cl2 on bare HfO₂, changing its form and face", "Adsorption of MoO2Cl2 on monoclinic HfO₂(001), changing how the surface is ended"], "definition": "The energy of the slab with one adsorbate, less those of the relaxed clean slab and the free adsorbate, so that a negative one means binding. It has no zero-point, thermal or spin–orbit term.", "slab": "The slab was cut from the bulk crystal, with 4 trilayers, of which the lowest is held. Its back is bare and relaxed. Its cell has 64 O and 32 Hf, and one adsorbate on one side, which is 0.95 per nm².", "structures": "A value beyond DFT is from single points on r²SCAN+rVV10's lattice and structures, and not at its own minimum. The structure with the adsorbate is the lowest found in which it stays whole, from poses that learned potentials proposed. 1 of its O is bonded to 1 Hf of the surface; its Mo is bonded to 2 O of the surface; 1 of its Cl is bonded to 1 Hf of the surface. Within the slab 1 Hf–O bond opened and 1 Hf–O bond formed.", "methods": {"RPA": "Exact exchange and the RPA's correlation on PBEsol's orbitals, with PAW, cutoffs of 570 eV for the orbitals and 200 eV for the response, and the DFT code's own corrections for that cutoff and for the mesh. It takes the whole slab, without spin, in a cell 24 Å high, with the Γ point, and the free adsorbate in a box. rSE adds renormalised single excitations.", "the functionals": "Plane-wave PAW DFT, with a dipole correction and Gaussian smearing of 0.01 eV, extrapolated to none. r²SCAN+rVV10 relaxed the slabs at a cutoff of 570 eV with the Γ point. rev-vdW-DF2, RPBE-D3, HSE06-D3 and ωB97M-V are self-consistent single points on those structures, at 510 eV (570 for ωB97M-V). D3 is the dftd3 library's, with zero damping for RPBE and Becke–Johnson damping for HSE06. The free adsorbate is in a box, at Γ. The DFT code's cutoffs are the middle of a smooth edge, and its single points have its search for lower electronic states. The slab's runs have no spin, and that with the adsorbate was tested for a magnetic state."}, "known_errors": {"beyond DFT": "This sort of face and adsorbate is unchecked against measurements. Against 13 measured energies of small molecules on bare TiO₂, RPA+rSE erred by 0.23 eV (29%) on average, nearly all by binding too strongly, which missed our marks; RPA erred by 0.06 eV (8%) on average, which met our marks; r²SCAN+rVV10 erred by 0.14 eV (18%) in the same cases. rSE can overshoot in bonds to a metal with an empty d shell. In 76 adsorptions on covalent faces, mostly weak ones (with a median of 0.4 eV), correcting a cluster to CCSD(T) moved RPA+rSE by 0.03 eV (6%) on average, and the RPA alone lay 0.09 eV (17%) from the result. In tests of convergence alone, a finer mesh or a higher response cutoff moved the RPA by 0.01 eV (1%) on average.", "the functionals": "Against 25 measured energies of small molecules on bare MgO, TiO₂ and ZnO, r²SCAN+rVV10 passed our check. It missed them by 0.12 eV on average (20% of their mean), always binding too strongly, and changes between like cases by 0.08 eV (23%). The other methods' errors in the energies were 9% in rev-vdW-DF2, 17% in RPBE-D3, 24% in HSE06-D3 and 19% in ωB97M-V. None of those adsorbates had Cl or Mo, so this case counts as unchecked. In 76 adsorptions of molecules on silicon and, less often, its oxide and nitride, mostly weak ones, the mean differences from our values corrected to CCSD(T) were 8% (0.05 eV) for r²SCAN+rVV10, 10% for rev-vdW-DF2, 12% for ωB97M-V, 15% for RPBE-D3 and 17% for HSE06-D3. In 70 random cases, two searches that were at least as thorough as this one differed by over 0.05 eV in five (by up to 1.2 eV, or about 50%), and in a sixth only one of them found a minimum with the molecule whole. So a lower structure is missed in a few per cent or more. In 25 cases, 1.3 to 2 times the area moved the energy by 0.02 eV on average (1%), and 0.19 at most. In 27 cases on nine crystalline faces, a slab half as thick again moved it by 0.01 eV on average (1%) and 0.08 at most, but on rutile TiO₂(110) the thickness moved it by up to 0.3 eV (12%)."}, "notes": ["The energies here count from a higher, metastable form.", "In r²SCAN+rVV10 the search also met a lower product of a reaction, so the whole adsorbate is at best metastable."], "doubts": ["Some of these results are doubtful; see the notes after them."], "adsorption_energy_eV": {"RPA+rSE": -3.95, "RPA": -3.65, "r²SCAN+rVV10": -3.91, "rev-vdW-DF2": -3.29, "RPBE-D3": -2.84, "HSE06-D3": -4.04, "ωB97M-V": -3.91}, "agreement": "All the methods agree on the sign.", "parts_of_RPA+rSE_eV": {"without_correlation": -2.58, "RPA_correlation": -1.07, "single_excitations": -0.3}, "structure": {"about": "In Å, from the slab's nearest atom, with z along the outward normal.", "cell_ang": [[10.179, 0.0, 0.0], [0.0, 10.368, 0.0], [0.0, 0.0, 31.0]], "adsorbate": ["Mo -0.76 -1.14 1.35", "O -1.06 0.04 2.49", "O -2.38 -1.46 0.59", "Cl -0.63 -2.93 2.76", "Cl 1.88 -1.12 1.73"], "nearest_atoms_of_the_slab": ["O 0.00 0.00 0.00", "Hf -3.70 -1.07 -0.90", "O 0.04 -2.57 -0.11", "Hf 1.77 -1.57 -0.75", "O -2.35 0.07 -1.75", "O -4.91 0.13 -0.03", "O 3.42 -2.64 -0.49", "O -4.08 -2.80 -1.96", "Hf -0.83 1.33 -1.30", "O 2.71 0.03 -1.64", "Hf -0.26 -4.12 -1.29"]}, "notes_on_the_results": {"doubts": ["It counts as whole, but has 1 Mo–Cl bond stretched by over 18%, and so has gone part of the way to a reaction."]}, "run_times": ["the RPA on PBEsol's orbitals, in the DFT code, 2 runs (96 to 101 atoms): 47 to 55 s each on one H200.", "the RPA on PBEsol's orbitals, for the free adsorbate, in the DFT code (5 atoms): 26 s on one H200."]}